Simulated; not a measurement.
{"formula": "YInSn2", "space_group": "I4/mmm", "property": "Mössbauer parameters", "of": {"nucleus": "119Sn"}, "method": {"name": "r²SCAN", "program": "dft", "known_error": "In our tests its isomer shifts missed 27 measured ones by 0.12 mm/s on average, and its splittings were typically a quarter off, and too large for tin(II)."}, "notes": ["The parameters are for atoms at rest. Velocities are for the γ ray of 23.87 keV. The splitting has the sign of eQVzz, for the excited level's tabulated quadrupole moment Q of −132 mb (Stone, IAEA, INDC(NDS)-0833, 2021).", "The isomer shift is against CaSnO₃ or SnO₂, from the density at the nucleus by a straight line that is fitted to the measured shifts of 27 sites. How well it ranks similar crystals hasn't been tested.", "Spin–orbit coupling is left out, which can move the gradients at and beside In and Sn. In our tests it moved some heavy elements' by next to nothing, and Bi's in Bi₂Se₃ by over half.", "The remaining notes are on the crystal's structure and ground state.", "r²SCAN puts grey tin, the reference for Sn, about 0.1 eV per atom too far below white tin, the metal (against the real difference in Mehl et al., arXiv:2010.07168). So a metal's formation energy can be about 0.1 eV too high for each Sn atom, as our fit to measured intermetallics also finds, with a wide scatter. That changes its energy above the hull only where elemental Sn is a competing phase."], "caution": "The crystal's structure or ground state is in some doubt; see the notes after the results.", "structure": {"cell": {"a": 4.547, "c": 9.834}, "sites": [["Y", "2a", 0, 0, 0], ["In", "2b", 0, 0, 0.5], ["Sn", "4d", 0, 0.5, 0.25]], "relaxed_in": "r²SCAN", "starting_structure": "a calculated one from the Alexandria database"}, "values": {"sites": {"Sn": {"isomer_shift_mm_per_s": 2.27, "quadrupole_splitting_mm_per_s": 0.93, "Vzz_1e21_V_per_m2": -11.2, "asymmetry": 0, "Vzz_axis": "along c"}}}, "ground_state": {"method": "r²SCAN", "program": "dft", "energy_above_hull_meV_per_atom": 51, "magnetic_order": "none"}, "notes_on_the_results": {"notes": ["By Löwdin's projections, Sn's valence shell holds 1.43 s and 2.61 p electrons, of which the p orbital along the axis of Vzz holds 0.97 electrons, and the two across it 0.82 each on average. These counts move charge from anions to cations, so they compare only between sites with like neighbours, and to about 0.03 electron. In our tests an imbalance of under 0.2 electron followed the gradient poorly. In a few test crystals an s electron was worth about +3.6 mm/s of shift, and a p electron −0.4.", "The remaining notes are on the crystal's structure and ground state.", "Another structure of this formula, one from Alexandria in space group P4/mmm, lies 14 meV per atom below the crystal."]}, "run_times": {"this_property": ["r²SCAN single point with electric field gradients (4 atoms, 10,976 k-points): 18 s on 16 vCPUs (Intel Xeon).", "r²SCAN single point with electric field gradients (4 atoms, 3,888 k-points): 21 s on 4 vCPUs (AMD EPYC).", "r²SCAN single point (4 atoms, 2,025 k-points): 17 s on 4 vCPUs (AMD EPYC).", "Together these used 7.3 vCPU-minutes."]}}